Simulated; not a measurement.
{"formula": "Sr2Pd3ZnAl4", "space_group": "P-4m2", "property": "Bader charges", "method": {"name": "r²SCAN, with Bader's analysis of the density", "program": "our DFT code", "known_error": "In our tests on over 100 crystals, our DFT code's and VASP's mean charges of an element differed by 0.01 e in the median, and by about 0.3 e at most, in perchlorates, where our DFT code's match a calculation with all the electrons."}, "notes": ["Sites are numbered by element in the order of the structure's list, and are given only where an element's atoms differ by 0.05 e or more.", "A Bader charge is not an oxidation state: in a salt it's usually smaller, and in an alloy it also counts how the atoms share the space.", "Our own script averages the atoms' charges, and gives any maximum of the density on a bond between two like atoms of a non-metal or metalloid to those atoms.", "Electrons between the atoms, as in an electride, count as an atom's unless the density has a maximum there."], "structure": {"cell": {"a": 4.432, "c": 10.295}, "sites": [["Sr", "2g", 0, 0.5, 0.2447], ["Pd", "1a", 0, 0, 0], ["Pd", "2g", 0, 0.5, 0.6256], ["Zn", "1b", 0.5, 0.5, 0], ["Al", "1c", 0.5, 0.5, 0.5], ["Al", "1d", 0, 0, 0.5], ["Al", "2g", 0, 0.5, 0.8758]], "relaxed_in": "r²SCAN", "starting_structure": "a calculated one from the Alexandria database"}, "values": {"mean_charges_e": {"Sr": 1.38, "Pd": -2.24, "Zn": -0.92, "Al": 1.22}, "charges_of_unlike_sites_e": {"Pd1": -1.77, "Pd2": -2.48, "Al1": 1.36, "Al2": 1.36, "Al3": 1.08}, "mean_basin_volumes_Å3": {"Sr": 18.5, "Pd": 31.5, "Zn": 22.2, "Al": 12.1}}, "ground_state": {"method": "r²SCAN", "program": "our DFT code", "energy_above_hull_meV_per_atom": 49, "magnetic_order": "none"}, "run_times": {"this_property": ["Our DFT code, r²SCAN single point with Bader charges (10 atoms, 432 k-points): 33 s on 4 vCPUs (AMD EPYC)."]}}